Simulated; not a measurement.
{"molecule": "TiH(NHMe)3", "what": "How hydridotris(methylamido)titanium ionises, takes up an electron and breaks into ions, in the gas", "formula": "C3H13N3Ti", "ligands": {"NHMe": "methylamido"}, "about": "Each species is calculated as one molecule in vacuum, in its lowest form found. Molecules are chosen to fill series, and some have never been made.", "series": ["The ions of MH(NHMe)3, in the gas", "The ions of TiHX3, in the gas", "The ions of TiH₄₋ₙ(NHMe)ₙ, in the gas", "Ions by the loss of H from MH(NHMe)3, in the gas", "Ions by the loss of H from TiHX3, in the gas", "Ions by the loss of NHMe from MH(NHMe)3, in the gas", "Ions by the loss of X from TiHX3, in the gas"], "method": {"program": "PySCF 2.15.1, with density fitting. Our own code converges most of its orbitals, by direct minimisation, moves the atoms, and does some of its sums in a faster order.", "structures": "Relaxed in ωB97X-D3(BJ) and def2-TZVP (def2-SVP on C and H past 12 atoms), with core potentials beyond Kr, and with diffuse s and p functions for an anion. Differences of its forces gave the harmonic vibrations. Hirshfeld's charges and spins rest on spherical, spin-restricted Hartree–Fock atoms in their ground configurations, with fractional fillings.", "search": "A neutral's shapes, conformers and spins were searched with the learned potential OrbMol-v2, and then with DFT. Each ion was relaxed in its likely spins, first in def2-SVP, from the neutral's structure, from forms that the potential proposed and, with up to 8 atoms, from stretched and bent ones. It's the lowest form that any start reached, even if its bonds changed. Other isomers weren't searched for, and may lie lower.", "energies": "Differences of single points on those structures, with all electrons and scalar relativity (X2C), in x2c-TZVPPall with diffuse s, p and d functions (on H, x2c-TZVPall with a diffuse s). Each electronic state is the lowest found in ωB97X-D3(BJ), and the other methods start from it. Open shells are unrestricted, and so is a singlet where that was found to lower it. The main method is ωB97M-V, whose VV10 term is added after convergence, and B2GP-PLYP is a double hybrid. Each species has the spin that is lowest in ωB97M-V, unless all three other functionals put another lower. PBE0, and r²SCAN more so, tend to spread a hole or an extra electron too widely, which makes such ions too stable. An anion counts only if it holds its electron, in ωB97M-V and at its own structure, since the energy of one that doesn't depends on the basis.", "CCSD(T)": "On BHandHLYP's determinant of the same state, in x2c-QZVPPall with diffuse s to f functions (on H, x2c-TZVPPall with diffuse s and p). The empty orbitals are cut to the natural ones with fillings over about 10⁻⁴, and MP2 adds the rest. The valence is correlated, with the outer core of groups 1 to 12 and the filled d shell of groups 13 and 14. It isn't extrapolated to a complete basis.", "shared_terms": "Every method's value includes the same spin–orbit shift, from two-component X2C with Boettger's screening, in a split-valence basis, with 30% exact and 70% non-collinear Slater exchange, whose spin part is scaled where a transition metal's spin would otherwise change. In tests that scaling itself lowered a state by up to 0.14 eV (2% of an ionisation energy), and which states had it isn't recorded. The shift can also miss much of a degenerate level's lowering, which matters most in small radicals of heavy metals. Adiabatic values and thresholds are for 0 K, with the same unscaled zero-point energies. Vertical ones have none. An affinity is positive where the anion lies below the neutral.", "neutrals_whose_search_was_refined_in_PBE0-D3(BJ)_in_dft": ["TiH(NHMe)3", "Ti(NHMe)3", "NHMe"]}, "checks_against_measurements": ["On 24 measured vertical ionisation energies of transition metals' compounds (d⁰ and d¹⁰ halides and oxides, metallocenes and two carbonyls), ωB97M-V is off by a mean of 0.22 eV (2.3%), which passes the limit of 5% that was set beforehand, as do its trends. It had no case like this one, so this counts as unchecked.", "On 23 measured adiabatic ionisation energies of transition metals' compounds (small oxides, carbonyls, Cp compounds and three monofluorides), ωB97M-V is off by a mean of 0.22 eV (2.9%), which passes the limit of 5% that was set beforehand, as do its trends. It had no case like this one, so this counts as unchecked.", "On 36 measured adiabatic electron affinities of transition metals' compounds (mostly oxides and carbonyls, with only two halides), ωB97M-V is off by a mean of 0.20 eV (9.8%), which passes the limit of 12% that was set beforehand, as do its trends. It had no case like this one, so this counts as unchecked.", "On 14 measured vertical detachment energies (two thirds of them of metal halides' closed-shell anions), ωB97M-V is off by a mean of 0.13 eV (2.7%), but that is too few to judge. It gave no value for 1 more. Its mean signed error is -2.0%, and its largest is 0.22 eV. Its differences between related molecules are 17% off, and 5 of the 5 that are clearly not zero have the right sign. The other methods' mean errors are PBE0-D3(BJ) 11.1% on 14, r²SCAN-D4 15.0% on 14, B2GP-PLYP-D3(BJ) 5.4% on 14, CCSD(T) 1.2% on 14.", "On 16 measured thresholds of dissociative ionisation (of halomethanes, three hydrides and three carbonyls), ωB97M-V is off by a mean of 0.25 eV (2.1%), which passes the limit of 3% that was set beforehand, as do its trends. It had no case like this one, so this counts as unchecked.", "Vertical affinities and the other thresholds have no check of their own."], "check_of_the_search": "120 of these molecules, of up to 25 atoms, were drawn at random and calculated again from other starts, with twice the search. Of 63 main-group ones, 59 kept their ionisation energies and adiabatic affinity within 0.05 eV (about 0.5% of an ionisation energy), and in 1 a value changed by over 0.2 eV or only one search found the ion. Of 57 with a transition metal, 54 kept their ionisation energies and adiabatic affinity within 0.05 eV (about 0.5% of an ionisation energy), and in none a value changed by over 0.2 eV or only one search found the ion.", "check_in_a_second_code": "Psi4 1.11 repeated ωB97M-V's single points for 56 small molecules drawn at random, from its own first guess and with no search for the electronic state. Of 99 adiabatic ionisation energies and affinities, 88 agree within 0.02 eV (about 0.2% of an ionisation energy, or 1% of an affinity), and 9 differ by over 0.1 eV. In 8 of those Psi4's total energies are the higher, as they would be if it stopped in a higher state. The median difference is 0.3 meV. ", "doubts": ["Some of these results are doubtful; see the notes after them."], "ionisation": {"vertical_ionisation_energy": {"eV": {"ωB97M-V": 8.68, "PBE0-D3(BJ)": 8.32, "r²SCAN-D4": 8.02, "B2GP-PLYP-D3(BJ)": 8.65, "CCSD(T)": 8.74}, "agreement": "They agree on its sign, and span 0.72 eV (8% of ωB97M-V's).", "of_which_eV": {"spin–orbit": 0.0}}, "adiabatic_ionisation_energy": {"the_ion_is": "rearranged", "eV": {"ωB97M-V": 6.19, "PBE0-D3(BJ)": 6.17, "r²SCAN-D4": 6.44, "B2GP-PLYP-D3(BJ)": 6.38, "CCSD(T)": 6.5}, "agreement": "They agree on its sign, and span 0.33 eV (5% of ωB97M-V's).", "of_which_eV": {"zero-point": 0.21, "spin–orbit": 0.0}}, "the_ion's_relaxation_from_the_neutral's_structure_in_ωB97M-V_eV": -2.7, "the_orbital_that_is_emptied_in_ωB97M-V": {"percent_on": {"N 2p": 73, "Ti 3d": 12, "H 1s": 10}, "rms_radius_Å": 1.4, "without_that_electron_it_is_a": "doublet"}, "notes": ["TiH(NHMe)3⁺ has 1 stretched or broken Ti–H bond (2.68 Å) and 1 new N–H contact at a bonding distance (1.02 Å).", "A spectrum is unlikely to show the adiabatic value, since that form is so unlike the neutral, and a barrier may lie between them.", "In the search's def2-SVP, the lowest form with the neutral's bonds is a doublet 2.0 eV higher, which may not be a minimum."]}, "attachment": {"adiabatic_electron_affinity": {"eV": {"ωB97M-V": 0.47, "PBE0-D3(BJ)": 0.31, "r²SCAN-D4": 0.09, "B2GP-PLYP-D3(BJ)": 0.14, "CCSD(T)": 0.21}, "agreement": "They agree on its sign, and span 0.38 eV (81% of ωB97M-V's).", "of_which_eV": {"zero-point": 0.13, "spin–orbit": 0.0}}, "anion's_vertical_detachment_energy": {"eV": {"ωB97M-V": 1.04, "PBE0-D3(BJ)": 0.87, "r²SCAN-D4": 0.59, "B2GP-PLYP-D3(BJ)": 0.67, "CCSD(T)": 0.76}, "agreement": "They agree on its sign, and span 0.45 eV (43% of ωB97M-V's).", "of_which_eV": {"spin–orbit": 0.0}}, "the_extra_electron's_orbital_in_the_relaxed_anion_in_ωB97M-V": {"percent_on": {"Ti 3d": 92}, "rms_radius_Å": 1.1, "without_that_electron_it_is_a": "singlet"}, "notes": ["At the neutral's structure, TiH(NHMe)3⁻ isn't bound in these calculations, so no vertical affinity is given."]}, "breaking": {"a_threshold_is": "The least energy that an electron has to bring, for two parts at rest in their lowest forms. An ion can appear later than that, since no barrier or rate of breaking is calculated, and attachment happens only at the molecule's resonances, which aren't calculated either. A negative threshold means that the step gives out energy. To break a bond into neutrals or an ion pair, an electron usually has to excite the molecule first, which can take several eV more than the energy given. Only the breaks that are listed were calculated, and another, such as one within a ligand or the loss of H2 or HX, may need less.", "breaks": [{"parts": [{"species": "Ti(NHMe)3", "name": "tris(methylamido)titanium", "spins": {"Ti(NHMe)3": "doublet", "Ti(NHMe)3⁺": "singlet", "Ti(NHMe)3⁻": "triplet"}, "in_ωB97M-V_eV": {"adiabatic ionisation energy": 5.94, "adiabatic electron affinity": -0.14}}, {"species": "H", "name": "hydrogen atom", "spins": {"H": "doublet", "H⁺": "singlet", "H⁻": "singlet"}, "in_ωB97M-V_eV": {"adiabatic ionisation energy": 13.45, "adiabatic electron affinity": 0.76}}], "thresholds": [{"bond dissociation energy at 0 K": "TiH(NHMe)3 → Ti(NHMe)3 + H", "eV": {"ωB97M-V": 2.67, "PBE0-D3(BJ)": 2.6, "r²SCAN-D4": 2.8, "B2GP-PLYP-D3(BJ)": 2.81, "CCSD(T)": 2.88}, "agreement": "They agree on its sign, and span 0.28 eV (10% of ωB97M-V's).", "of_which_eV": {"zero-point": -0.2, "spin–orbit": 0.0}}, {"dissociative ionisation": "e⁻ + TiH(NHMe)3 → Ti(NHMe)3⁺ + H + 2 e⁻", "eV": {"ωB97M-V": 8.61, "PBE0-D3(BJ)": 8.41, "r²SCAN-D4": 8.44, "B2GP-PLYP-D3(BJ)": 8.41, "CCSD(T)": 8.66}, "agreement": "They agree on its sign, and span 0.25 eV (3% of ωB97M-V's).", "of_which_eV": {"zero-point": -0.14, "spin–orbit": 0.0}, "dissociation_energy_of_TiH(NHMe)3⁺_into_these_in_ωB97M-V_eV": 2.42}, {"dissociative ionisation": "e⁻ + TiH(NHMe)3 → Ti(NHMe)3 + H⁺ + 2 e⁻", "eV": {"ωB97M-V": 16.12, "PBE0-D3(BJ)": 16.24, "r²SCAN-D4": 16.4, "B2GP-PLYP-D3(BJ)": 16.38, "CCSD(T)": 16.48}, "agreement": "They agree on its sign, and span 0.36 eV (2% of ωB97M-V's).", "of_which_eV": {"zero-point": -0.2, "spin–orbit": 0.0}, "dissociation_energy_of_TiH(NHMe)3⁺_into_these_in_ωB97M-V_eV": 9.93}, {"dissociative attachment": "e⁻ + TiH(NHMe)3 → Ti(NHMe)3⁻ + H", "eV": {"ωB97M-V": 2.81, "PBE0-D3(BJ)": 2.7, "r²SCAN-D4": 2.95, "B2GP-PLYP-D3(BJ)": 2.99, "CCSD(T)": 3.02}, "agreement": "They agree on its sign, and span 0.32 eV (11% of ωB97M-V's).", "of_which_eV": {"zero-point": -0.29, "spin–orbit": 0.0}, "dissociation_energy_of_TiH(NHMe)3⁻_into_these_in_ωB97M-V_eV": 3.28}, {"dissociative attachment": "e⁻ + TiH(NHMe)3 → Ti(NHMe)3 + H⁻", "eV": {"ωB97M-V": 1.91, "PBE0-D3(BJ)": 2.02, "r²SCAN-D4": 2.12, "B2GP-PLYP-D3(BJ)": 2.3, "CCSD(T)": 2.16}, "agreement": "They agree on its sign, and span 0.39 eV (20% of ωB97M-V's).", "of_which_eV": {"zero-point": -0.2, "spin–orbit": 0.0}, "dissociation_energy_of_TiH(NHMe)3⁻_into_these_in_ωB97M-V_eV": 2.38}, {"ion pair": "e⁻ + TiH(NHMe)3 → Ti(NHMe)3⁺ + H⁻ + e⁻", "eV": {"ωB97M-V": 7.85, "PBE0-D3(BJ)": 7.83, "r²SCAN-D4": 7.76, "B2GP-PLYP-D3(BJ)": 7.9, "CCSD(T)": 7.94}, "agreement": "They agree on its sign, and span 0.18 eV (2% of ωB97M-V's).", "of_which_eV": {"zero-point": -0.14, "spin–orbit": 0.0}}]}, {"parts": [{"species": "TiH(NHMe)2", "name": "hydridobis(methylamido)titanium", "spins": {"TiH(NHMe)2": "doublet", "TiH(NHMe)2⁺": "singlet", "TiH(NHMe)2⁻": "triplet"}, "in_ωB97M-V_eV": {"adiabatic ionisation energy": 6.62, "adiabatic electron affinity": 0.24}}, {"species": "NHMe", "name": "methylaminyl radical", "spins": {"NHMe": "doublet", "NHMe⁺": "singlet", "NHMe⁻": "singlet"}, "in_ωB97M-V_eV": {"adiabatic ionisation energy, to NHMe⁺ (rearranged)": 5.94, "adiabatic electron affinity": 0.39}, "notes": ["NHMe⁺ has 1 stretched or broken C–H bond (2.00 Å) and 1 new N–H contact at a bonding distance (1.02 Å).", "In the search's def2-SVP, the lowest form with the neutral's bonds is a triplet 3.9 eV higher, which may not be a minimum."]}], "thresholds": [{"bond dissociation energy at 0 K": "TiH(NHMe)3 → TiH(NHMe)2 + NHMe", "eV": {"ωB97M-V": 3.5, "PBE0-D3(BJ)": 3.5, "r²SCAN-D4": 3.62, "B2GP-PLYP-D3(BJ)": 3.8, "CCSD(T)": 3.89}, "agreement": "They agree on its sign, and span 0.39 eV (11% of ωB97M-V's).", "of_which_eV": {"zero-point": -0.17, "spin–orbit": 0.0}}, {"dissociative ionisation": "e⁻ + TiH(NHMe)3 → TiH(NHMe)2⁺ + NHMe + 2 e⁻", "eV": {"ωB97M-V": 10.11, "PBE0-D3(BJ)": 9.99, "r²SCAN-D4": 9.92, "B2GP-PLYP-D3(BJ)": 10.13, "CCSD(T)": 10.35}, "agreement": "They agree on its sign, and span 0.43 eV (4% of ωB97M-V's).", "of_which_eV": {"zero-point": -0.1, "spin–orbit": 0.0}, "dissociation_energy_of_TiH(NHMe)3⁺_into_these_in_ωB97M-V_eV": 3.93}, {"dissociative ionisation": "e⁻ + TiH(NHMe)3 → TiH(NHMe)2 + NHMe⁺ (rearranged) + 2 e⁻", "eV": {"ωB97M-V": 9.44, "PBE0-D3(BJ)": 9.6, "r²SCAN-D4": 9.81, "B2GP-PLYP-D3(BJ)": 9.75, "CCSD(T)": 9.85}, "agreement": "They agree on its sign, and span 0.41 eV (4% of ωB97M-V's).", "of_which_eV": {"zero-point": -0.02, "spin–orbit": 0.0}, "dissociation_energy_of_TiH(NHMe)3⁺_into_these_in_ωB97M-V_eV": 3.25}, {"dissociative attachment": "e⁻ + TiH(NHMe)3 → TiH(NHMe)2⁻ + NHMe", "eV": {"ωB97M-V": 3.26, "PBE0-D3(BJ)": 3.27, "r²SCAN-D4": 3.45, "B2GP-PLYP-D3(BJ)": 3.68, "CCSD(T)": 3.74}, "agreement": "They agree on its sign, and span 0.48 eV (15% of ωB97M-V's).", "of_which_eV": {"zero-point": -0.27, "spin–orbit": 0.0}, "dissociation_energy_of_TiH(NHMe)3⁻_into_these_in_ωB97M-V_eV": 3.73}, {"dissociative attachment": "e⁻ + TiH(NHMe)3 → TiH(NHMe)2 + NHMe⁻", "eV": {"ωB97M-V": 3.11, "PBE0-D3(BJ)": 3.23, "r²SCAN-D4": 3.37, "B2GP-PLYP-D3(BJ)": 3.43, "CCSD(T)": 3.46}, "agreement": "They agree on its sign, and span 0.35 eV (11% of ωB97M-V's).", "of_which_eV": {"zero-point": -0.22, "spin–orbit": 0.0}, "dissociation_energy_of_TiH(NHMe)3⁻_into_these_in_ωB97M-V_eV": 3.58}, {"ion pair": "e⁻ + TiH(NHMe)3 → TiH(NHMe)2⁻ + NHMe⁺ (rearranged) + e⁻", "eV": {"ωB97M-V": 9.2, "PBE0-D3(BJ)": 9.37, "r²SCAN-D4": 9.64, "B2GP-PLYP-D3(BJ)": 9.64, "CCSD(T)": 9.69}, "agreement": "They agree on its sign, and span 0.49 eV (5% of ωB97M-V's).", "of_which_eV": {"zero-point": -0.13, "spin–orbit": 0.0}}]}], "notes": ["In ωB97M-V the lowest dissociative ionisation here is e⁻ + TiH(NHMe)3 → Ti(NHMe)3⁺ + H + 2 e⁻, at 8.61 eV. It's the lowest in the other methods too.", "In ωB97M-V the lowest dissociative attachment here is e⁻ + TiH(NHMe)3 → Ti(NHMe)3 + H⁻, at 1.91 eV. It's the lowest in the other methods too."]}, "structures": [{"species": "TiH(NHMe)3", "spin": "singlet", "in_ωB97X-D3(BJ)": {"parts": [{"part": "Ti", "count": 1, "Hirshfeld_charge_e": 0.48}, {"part": "H", "count": 1, "distances_Å": {"Ti–H": 1.72}, "Hirshfeld_charge_e": -0.18}, {"part": "NHMe", "count": 3, "distances_Å": {"Ti–N": 1.878}, "Hirshfeld_charge_e": -0.1}], "angles_degrees": {"H–Ti–N": [106], "N–Ti–N": [112, 113]}, "zero_point_energy_eV": 4.568, "atoms_Å": "Ti 0.000 0.000 0.000; H -1.085 0.112 1.330; C 0.711 -2.884 -0.733; N -0.184 -1.741 -0.681; H 0.874 -3.236 -1.768; H 0.339 -3.737 -0.138; H 1.695 -2.599 -0.329; H -1.109 -1.965 -1.037; C -1.157 1.221 -2.553; N -0.558 1.299 -1.231; H -0.559 1.756 -3.312; H -1.215 0.168 -2.867; H -2.181 1.635 -2.574; H -0.500 2.257 -0.895; C 2.214 -0.558 1.721; N 1.712 0.340 0.690; H 2.415 -0.037 2.673; H 3.135 -1.084 1.411; H 1.455 -1.331 1.940; H 2.348 1.094 0.470"}}, {"species": "TiH(NHMe)3⁺", "spin": "doublet", "⟨S²⟩_in_ωB97M-V": 0.76, "starts_relaxed": {"by the learned potential": 32, "by DFT": 4}, "in_ωB97X-D3(BJ)": {"parts": [{"part": "Ti", "count": 1, "Hirshfeld_charge_e": 0.64, "Hirshfeld_spin": 0.98}, {"part": "H", "count": 1, "distances_Å": {"Ti–H": 2.683}, "Hirshfeld_charge_e": 0.17, "Hirshfeld_spin": 0.0}, {"part": "NHMe", "count": 1, "distances_Å": {"Ti–N": 1.856}, "Hirshfeld_charge_e": 0.0, "Hirshfeld_spin": 0.01}, {"part": "NHMe", "count": 1, "distances_Å": {"Ti–N": 2.197}, "Hirshfeld_charge_e": 0.23, "Hirshfeld_spin": 0.03}, {"part": "NHMe", "count": 1, "distances_Å": {"Ti–N": 1.872}, "Hirshfeld_charge_e": -0.04, "Hirshfeld_spin": -0.02}], "angles_degrees": {"H–Ti–N": [21, 88, 121], "N–Ti–N": [109, 112, 121]}, "zero_point_energy_eV": 4.775, "atoms_Å": "Ti 0.000 0.000 0.000; H -1.349 2.294 0.338; C 0.098 -2.639 -0.016; N -0.878 -1.599 -0.340; H 0.319 -3.296 -0.873; H -0.203 -3.255 0.847; H 1.066 -2.163 0.267; H -1.765 -1.954 -0.670; C -2.577 1.279 -0.970; N -1.235 1.744 -0.512; H -2.462 0.689 -1.890; H -3.017 0.639 -0.193; H -3.252 2.124 -1.168; H -0.856 2.394 -1.199; C 0.953 -0.559 2.825; N 0.813 0.312 1.657; H 0.493 -0.110 3.719; H 2.012 -0.770 3.048; H 0.447 -1.518 2.639; H 1.247 1.216 1.834"}}, {"species": "TiH(NHMe)3⁻", "spin": "doublet", "⟨S²⟩_in_ωB97M-V": 0.75, "starts_relaxed": {"by the learned potential": 32, "by DFT": 3}, "in_ωB97X-D3(BJ)": {"parts": [{"part": "Ti", "count": 1, "Hirshfeld_charge_e": 0.28, "Hirshfeld_spin": 0.91}, {"part": "H", "count": 1, "distances_Å": {"Ti–H": 1.841}, "Hirshfeld_charge_e": -0.27, "Hirshfeld_spin": 0.01}, {"part": "NHMe", "count": 2, "distances_Å": {"Ti–N": 1.989}, "Hirshfeld_charge_e": -0.34, "Hirshfeld_spin": 0.03}, {"part": "NHMe", "count": 1, "distances_Å": {"Ti–N": 1.974}, "Hirshfeld_charge_e": -0.32, "Hirshfeld_spin": 0.02}], "angles_degrees": {"H–Ti–N": [108, 112], "N–Ti–N": [107, 108, 114]}, "zero_point_energy_eV": 4.437, "atoms_Å": "Ti 0.000 0.000 0.000; H -1.052 0.446 1.443; C 0.696 -2.760 -1.135; N -0.207 -1.948 -0.349; H 0.310 -3.031 -2.144; H 0.983 -3.717 -0.641; H 1.637 -2.205 -1.302; H -1.083 -2.433 -0.191; C 0.189 1.307 -2.773; N -0.538 1.147 -1.533; H 0.296 2.368 -3.096; H 1.215 0.918 -2.648; H -0.250 0.758 -3.638; H -1.487 1.493 -1.624; C 2.839 -0.561 1.025; N 1.914 0.328 0.356; H 3.193 -0.188 2.012; H 3.750 -0.790 0.427; H 2.339 -1.527 1.216; H 2.337 1.233 0.181"}}], "notes_on_the_results": {"doubts": ["ωB97M-V is 0.49 eV from CCSD(T) for e⁻ + TiH(NHMe)3 → TiH(NHMe)2⁻ + NHMe⁺ (rearranged) + e⁻ (and over 0.35 eV for 4 more thresholds), so the main value is unsure.", "CCSD(T) is unsure, since its triples move it by 0.62 eV for e⁻ + TiH(NHMe)3 → TiH(NHMe)2⁻ + NHMe.", "The singlet of Ti(NHMe)3⁻ lies too close to its triplet to be sure of its spin."]}, "run_times": ["ωB97X-D3(BJ) relaxations of a neutral species, with its vibrations, and its single points in four functionals and with spin–orbit coupling, and its ions at that structure, its Hartree–Fock orbitals and its dipole in small fields, in PySCF, 2 runs (19 to 20 atoms): 1,570 to 1,659 s each on 8 vCPUs (AMD EPYC).", "CCSD(T) in a quadruple-zeta basis, in PySCF, 10 runs (19 to 20 atoms): 726 to 10,039 s each on 32 vCPUs (AMD EPYC, Intel Xeon).", "search over the ions' shapes, conformers and spins, with the learned potential OrbMol-v2, 4 runs (6 to 20 atoms): 38 to 133 s each on 4 vCPUs (AMD EPYC, Intel Xeon).", "ωB97X-D3(BJ) relaxations of a cation, with its vibrations, and its single points in four functionals and with spin–orbit coupling, in PySCF, 2 runs (19 to 20 atoms): 926 to 1,593 s each on 8 vCPUs (AMD EPYC, Intel Xeon).", "ωB97X-D3(BJ) relaxations of an anion, with its vibrations, and its single points in four functionals and with spin–orbit coupling, in PySCF, 2 runs (19 to 20 atoms): 2,203 to 2,306 s each on 8 vCPUs (Intel Xeon).", "ωB97X-D3(BJ) relaxations of a neutral species, with its vibrations, and its single points in four functionals and with spin–orbit coupling, and its ions at that structure, its Hartree–Fock orbitals and its dipole in small fields, in PySCF, 3 runs (1 to 14 atoms): 6 to 1,081 s each on 4 vCPUs (AMD EPYC).", "CCSD(T) in a quadruple-zeta basis, in PySCF, 6 runs (1 to 6 atoms): 4 to 38 s each on 4 vCPUs (AMD EPYC).", "ωB97X-D3(BJ) relaxations of a cation, with its vibrations, and its single points in four functionals and with spin–orbit coupling, in PySCF, 3 runs (1 to 14 atoms): 4 to 521 s each on 4 vCPUs (AMD EPYC).", "ωB97X-D3(BJ) relaxations of an anion, with its vibrations, and its single points in four functionals and with spin–orbit coupling, in PySCF, 3 runs (1 to 14 atoms): 4 to 1,339 s each on 4 vCPUs (AMD EPYC).", "search over shapes, conformers and spins, with the learned potential OrbMol-v2 (14 atoms): 38 s on 4 vCPUs (AMD EPYC).", "CCSD(T) in a quadruple-zeta basis, in PySCF, 5 runs (14 atoms): 305 to 2,901 s each on 16 vCPUs (AMD EPYC)."]}